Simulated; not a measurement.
{"formula": "Ag5Bi2F12", "space_group": "C2/m", "property": "Bader charges", "method": {"name": "r²SCAN, with Bader's analysis of the density", "program": "our DFT code", "known_error": "In our tests on over 100 crystals, our DFT code's and VASP's mean charges of an element differed by 0.01 e in the median, and by about 0.3 e at most, in perchlorates, where our DFT code's match a calculation with all the electrons."}, "notes": ["Sites are numbered by element in the order of the structure's list, and are given only where an element's atoms differ by 0.05 e or more.", "A Bader charge is not an oxidation state: in a salt it's usually smaller, and in an alloy it also counts how the atoms share the space.", "Our own script averages the atoms' charges, and gives any maximum of the density on a bond between two like atoms of a non-metal or metalloid to those atoms.", "The values leave out spin–orbit coupling.", "The remaining notes are on the crystal's structure and ground state.", "r²SCAN can choose the wrong magnetic order, or give one to a crystal that really has none."], "caution": "The crystal's structure or ground state is in some doubt; see the notes after the results.", "structure": {"cell": {"a": 7.981, "b": 7.58, "c": 9.079, "beta": 95.97}, "sites": [["Ag", "2a", 0, 0, 0], ["Ag", "4i", 0.3126, 0, 0.1668], ["Ag", "4i", 0.3135, 0, 0.8475], ["Bi", "4h", 0, 0.2416, 0.5], ["F", "4i", -0.0847, 0, 0.3635], ["F", "4i", 0.4566, 0, 0.6419], ["F", "8j", 0.1052, 0.2209, -0.1067], ["F", "8j", 0.2692, 0.3125, 0.6388]], "relaxed_in": "r²SCAN", "starting_structure": "a calculated one from the Alexandria database"}, "values": {"mean_charges_e": {"Ag": 0.84, "Bi": 2.29, "F": -0.73}, "charges_of_unlike_sites_e": {"Ag1": 1.01, "Ag2": 0.81, "Ag3": 0.78, "F1": -0.75, "F2": -0.76, "F3": -0.67, "F4": -0.77}, "mean_basin_volumes_Å3": {"Ag": 17.3, "Bi": 15.7, "F": 12.9}}, "ground_state": {"method": "r²SCAN", "program": "our DFT code", "energy_above_hull_meV_per_atom": 78, "magnetic_order": "ferromagnetic", "kind_of_order_is_decided_in_this_method": false}, "notes_on_the_results": {"notes": ["The remaining notes are on the crystal's structure and ground state.", "The crystal's relaxation moved far from the starting structure.", "The magnetic order is undecided, since the lowest states are too close to rank with confidence.", "The gap depends on the order: in r²SCAN and on the same k-points, another state, with opposed spins and no net moment, has a gap that is 0.06 eV wider.", "Without a U, the gap in r²SCAN of a compound with moments on an open d shell can be several times too narrow."]}, "run_times": {"this_property": ["Our DFT code, r²SCAN single point with Bader charges (19 atoms, 144 k-points, spin-polarised): 53 s on 16 vCPUs (AMD EPYC)."]}}